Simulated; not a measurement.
{"formula": "CaLa8Co2", "space_group": "C2/m", "property": "optical response and colour of a metal", "method": {"name": "r²SCAN", "program": "dft", "known_error": "In our tests on 21 metals, its reflectance near 633 nm missed the measured one by 4 percentage points in the median, but by 19 to 28 in copper, TiN and AuAl₂, and in an earlier test by 38 in VN."}, "notes": ["The spectrum is that of independent particles, without local fields or spin–orbit coupling. The free electrons' damping isn't calculated, but taken as 0.1 eV. The transitions between bands are smeared by 0.1 eV, and their lifetimes, which would smooth peaks and dips, are left out.", "A reflectance is a flat surface's at normal incidence, and the colour is that of its mirror reflection in daylight. They and ε are means over polarisations. The film is free-standing and has that mean ε, and the sunlight is AM1.5G. The sphere is far smaller than the wavelength, and a value for a range is a mean over photon energy.", "r²SCAN misplaces the f levels of La, so the transitions from or to them are unreliable.", "The lowest plasmon is taken as the first energy at which ε₁ rises through zero with an ε₂ under 2, or under 5 if that zero is sharp. The strongest peak of energy loss can lie far higher. Over 8 eV ε₁ often grazes zero, so the plasmon can be many eV wide, and another zero could have counted. Its energy hasn't been tested against measurement.", "The remaining notes are on the crystal's structure and ground state.", "r²SCAN puts the magnetic metals Cr, Fe and Co too low in energy beside many of their compounds, so one that has been made can seem unstable, most of all where that element is among its competing phases."], "values": {"unscreened_plasma_energy_of_free_electrons_eV": 1.99, "least_unscreened_plasma_energy_over_polarisations_eV": 1.76, "polarisation_of_plasmon_and_onset": "in the direction in which the crystal conducts best", "lowest_plasmon_eV": 10.56, "interband_onset_eV": null, "reflectance_percent": {"450 nm": 57, "550 nm": 61, "633 nm": 61, "650 nm": 61}, "permittivity_at_633_nm": {"ε1": -6.1, "ε2": 24}, "interband_ε2": {"0.5 eV": 75, "0.75 eV": 54, "1 eV": 42, "1.25 eV": 35, "1.5 eV": 29, "2 eV": 23, "3 eV": 12, "5 eV": 4.0}, "plasmonic_quality_−ε1/ε2_at_633_nm": 0.26, "colour_CIELAB": {"L*": 82, "a*": -1, "b*": 3, "C*": 3}, "sunlight_absorbed_by_an_opaque_piece_percent": 38, "daylight_through_a_10_nm_film_percent": 22, "width_of_hyperbolic_range_eV": 0.0, "absorption_of_a_small_sphere_in_water_um2_per_um3": {"400 to 700 nm": 17, "700 to 1350 nm": 4.6}, "mean_interband_ε2_from_800_to_2500_nm": 45}, "structure": {"cell": {"a": 14.757, "b": 7.241, "c": 6.719, "beta": 93.07}, "sites": [["Ca", "2a", 0, 0, 0], ["La", "4i", 0.2272, 0, 0.8909], ["La", "4i", 0.4222, 0, 0.1863], ["La", "8j", 0.1298, 0.233, 0.4175], ["Co", "4i", 0.2718, 0, 0.3227]], "relaxed_in": "r²SCAN", "starting_structure": "a calculated one from the Alexandria database"}, "ground_state": {"method": "r²SCAN", "program": "dft", "energy_above_hull_meV_per_atom": 67, "magnetic_order": "none"}, "notes_on_the_results": {"notes": ["The free electrons' plasma energy is 1.99 eV (2.2 at 42° from a, 2.0 at 45° from c and 1.8 along b). The plasmon is given for light polarised in the direction in which the crystal conducts best. That polarisation's ε₁ first rises through zero at 0.66 eV, but with an ε₂ of 67 that is too damped to count as a plasmon. The lowest zero that is sharp, or has little loss, is the plasmon at 10.56 eV.", "For light polarised in the direction in which the crystal conducts best, the ε₂ of the transitions between bands is already over 1 at 0.3 eV, the lowest energy that is looked at, so no onset is given. A clear window, in which it stays under 1 just above the plasmon, is looked for only where the plasmon lies under 5 eV.", "At 633 nm, depending on the polarisation, the reflectance runs from 59 to 64%, a contrast of 5 points.", "The absorption of a small sphere of it in water has no strong, clear peak between 0.5 and 5 eV, but rises to 131 μm² per μm³ by 5 eV. The sphere's plasmon needs ε₁ near −3.5 and a small ε₂.", "From 0.34 eV to 1.47 eV, ε₁ is negative for one polarisation and positive for another. But to count as hyperbolic it has to be larger in size than ε₂ in both, and no such range is 0.05 eV wide. Within that stretch it comes nearest at 0.72 eV, where ε is −8.5 + 51i along b and 6.4 + 53i nearly perpendicular to the ab plane."]}, "run_times": {"this_property": ["r²SCAN single point with independent-particle optics (11 atoms, 192 k-points, 274 bands, k·p interpolation between the k-points): 91 s on 16 vCPUs (AMD EPYC)."]}}